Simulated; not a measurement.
{"formula": "Ta4FeAs", "space_group": "P4/mcc", "property": "magnetic moments under pressure", "method": {"name": "r²SCAN, from cells of slightly less and more volume with the shape and atoms relaxed, at 0 K", "program": "dft", "known_error": "In our tests of r²SCAN on three strongly magnetic metals, the net moment's fall with pressure was within 12% of the measured one in two of them, but three times too small in YFe₂, and in 29 crystals whose d ln m/d ln V was 1 or more, another meta-GGA found no magnetic order in half, and typically differed by a factor of two in the rest."}, "notes": ["The values leave out spin–orbit coupling.", "The remaining notes are on the crystal's structure and ground state.", "r²SCAN puts the magnetic metals Cr, Fe and Co too low in energy beside many of their compounds, so one that has been made can seem unstable, most of all where that element is among its competing phases."], "caution": "Some of these results are doubtful; see the notes after them.", "values": {"log_moment_slope_with_log_volume": null, "hydrostatic_bulk_modulus_GPa": 217}, "structure": {"cell": {"a": 6.152, "c": 5.155}, "sites": [["Ta", "8m", 0.1471, 0.3254, 0], ["Fe", "2a", 0, 0, 0.25], ["As", "2c", 0.5, 0.5, 0.25]], "relaxed_in": "r²SCAN", "starting_structure": "a calculated one, made by putting other elements into a structure from the Materials Project or the Crystallography Open Database and relaxing it with the learned potential PET-OMat"}, "ground_state": {"method": "r²SCAN", "program": "dft", "energy_above_hull_meV_per_atom": 79, "magnetic_order": "ferromagnetic", "kind_of_order_is_decided_in_this_method": false}, "notes_on_the_results": {"notes": ["With 2% less and more volume (steps of 0.02 in ln V), and the shape and atoms relaxed, in the same magnetic order, the pressure changes by +4.53 and −4.16 GPa, which is a bulk modulus of 217 GPa. Each 1% of volume changes a by 0.33% and c by 0.33%.", "The moments are too weak for a slope, at 0.042 μB per atom. From the squeezed cell to the stretched one, the integral of the spin density's size is 0.019, 0.042 and 0.056 μB per atom.", "Its elastic constants didn't settle whether the structure is mechanically stable, and these results are for it with its symmetry kept.", "The remaining notes are on the crystal's structure and ground state.", "The magnetic order is undecided, since the lowest states are too close to rank with confidence. DFT often gives a metal weak moments that the real one lacks, so this one's may not be real.", "The moments vanish in a run with spin–orbit coupling, so the magnetic order that is given may exist only without it."]}, "run_times": {"this_property": ["r²SCAN relaxation in a fixed cell, 6 runs (12 atoms, 432 k-points, spin-polarised): from 25 s to 30 s (both of those: 2 steps) on 16 vCPUs (AMD EPYC), summing to 2.7 min."]}}